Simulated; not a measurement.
{"formula": "Sr2PdSn2O8", "space_group": "C2/m", "property": "spin–orbit splittings at the band edges", "method": {"name": "r²SCAN with spin–orbit coupling", "program": "dft", "known_error": "In our tests on 11 semiconductors with no atom heavier than tellurium, r²SCAN's split-off energies were typically 5% under the measured ones (in Carrier and Wei, arXiv:cond-mat/0403409), while its gaps are usually too narrow, and its spin splittings have had only one test against measurement (Sakano et al., arXiv:1205.3005)."}, "notes": ["The bands, and so the gap, were made self-consistent with spin–orbit coupling, with no atom moved.", "The crystal has an inversion, which with time reversal keeps every level twofold, so no band's spins are split.", "Coordinates of k are in the reciprocal axes of the conventional cell.", "The remaining notes are on the crystal's structure and ground state.", "The gap of an oxide of Zn, Cd, In or tetravalent Sn in r²SCAN is often half the real one."], "values": {"r²SCAN_gap_without_the_coupling_eV": 2.43, "r²SCAN_gap_with_the_coupling_eV": 2.43, "valence_top_at": "near k = (0, 0.25, 0.5)", "conduction_bottom_at": "zone-boundary point k = (0, 0, 0.5)", "valence_spin_splitting_meV": 0, "valence_spin_splitting_coefficient_α_eV_Å": 0, "conduction_spin_splitting_meV": 0, "conduction_spin_splitting_coefficient_α_eV_Å": 0}, "structure": {"cell": {"a": 11.816, "b": 6.421, "c": 5.283, "beta": 109.82}, "sites": [["Sr", "4i", 0.2807, 0, 0.8412], ["Pd", "2a", 0, 0, 0], ["Sn", "4h", 0, 0.2597, 0.5], ["O", "4i", 0.0944, 0, 0.3967], ["O", "4i", 0.3891, 0, 0.5224], ["O", "8j", 0.1002, 0.2134, 0.8951]], "relaxed_in": "r²SCAN", "starting_structure": "a guess, made by putting other elements into another crystal's structure, and relaxing or resizing it with learned potentials"}, "ground_state": {"method": "r²SCAN", "program": "dft", "energy_above_hull_meV_per_atom": 0, "magnetic_order": "none"}, "notes_on_the_results": {"notes": ["Without the coupling, neither edge is a threefold level that lies clear of the other bands, so no split-off energy is given."]}, "run_times": {"this_property": ["r²SCAN+SOC single point with band energies (13 atoms, 48 k-points, with a search for the band edges over many further k-points): 13 s on 16 vCPUs (AMD EPYC)."]}}